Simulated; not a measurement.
{"kind": "a ferroelectric domain wall's energy and its barrier to moving", "material": "ZrO₂", "phase": "the polar orthorhombic phase (Pca2₁), with its long axis a, its polar and spacer layers of oxygen stacked along b, and its polar axis c. Its non-polar parent is taken as the cubic fluorite", "condition": "a bulk crystal strained across its polar axis, by −1.5% along a and 0% along b, with c relaxed, as in a film", "wall": "180° wall on (100), with the tetragonal pattern kept and the polar layers shifted by half a cell", "domains": "B is A under the operation (a,−b,−c) about a cation's site of the cubic fluorite. The tetragonal pattern is the oxygen columns' alternating shift along a.", "route": "As the wall moves, each oxygen stays within its own tetrahedron of cations.", "method": "Plane-wave PAW DFT at 0 K, with no applied field and no zero-point energy, in our DFT code, whose builds are named with the runs below. The main method is r²SCAN+rVV10, on whose forces the structures were relaxed. The periodic cell has 120 sites and two walls, and is 52 Å long. Its first two vectors are the single domain's, and its third was free, under that domain's own stress, so that the energies are enthalpies. The two domains were joined at a plane and relaxed, from 1 start. The learned potential PET-MAD then relaxed 15 shaken or shifted copies of one wall, and found no other low form that passed our tests. For those starts and steps, a rough term for long-range electric fields was added to the potential. All that was done again in r²SCAN and PBEsol, each from its own relaxed crystal. The values in LDA and HSE06 are single points on the main method's structures, stretched to each one's own lattice, which tend to agree better than separate relaxations would. Our DFT code's energies are on a 4×4×1 k-mesh through Γ, where the relaxations had it shifted, at a cutoff of 540 eV (510 in HSE06). Its search for lower electronic states was on for each of those points, which were closed shells, without spin. A real wall moves far more easily, by small nuclei and with the help of heat.", "numerical_checks": "In a few early wurtzites and PbTiO₃, VASP's wall energies and barriers on the same structures lay within 3% of these. In 19 walls a search three times as wide changed no energy by over 0.1%, and lowered no barrier by over 3.4 mJ/m² (7%). In short cells of 17 wurtzites and PbTiO₃ the RPA's wall energies lay 3 to 14% over r²SCAN's, and its barriers within 9%. In AgI, CuI and CuBr its energies were 25 to 290% higher, and its barriers up to 41%. In nine fluorites its energies lay within 3%, but for the Pbca wall's, which were about 10 mJ/m² (35 to 71%) lower, and its barriers were up to 54% higher. In longer cells GaN's values moved by under 1%, and the energy and barrier of PbTiO₃'s 90° wall by 1.5 and 11%.", "series": ["The 180° wall on (100), with the tetragonal pattern kept and the polar layers shifted by half a cell, moving so that each oxygen stays within its own tetrahedron of cations, in bulk ZrO₂ that is strained across its polar axis, changing the strain along a"], "lab_check": "No measured wall energy, barrier or binding energy was found for HfO₂ or ZrO₂, so these values are unchecked. Of the first twelve 180° walls calculated in Hf₀.₅Zr₀.₅O₂, the main method's lowest is the one that is locally Pbca, which is the one that has been imaged (PMC8814215). That is a weak test, since earlier calculations agree. A preprint's line scans find more La at two of HfO₂'s walls than in the domains (arXiv:2603.15041), and our mark, set beforehand, was that La paired with a vacancy binds by over 0.05 eV at more than half of the walls. It does so at four of the six that were calculated, one of them by only 0.07 eV, and the other two give no binding, since the vacancy hops. That too is weak, as it tests only a sign, and our rule for telling a hop was settled after those runs.", "doubts": ["Some of these results are doubtful; see the notes after them."], "wall_energy_mJ_per_m2": {"r²SCAN+rVV10": 363.9, "r²SCAN": 350.9, "PBEsol": 339.5, "LDA": 318.6, "HSE06": 337.0}, "agreement": "The methods agree on the sign of the wall's energy, and span 12% of the largest value.", "frame": "The wall lies in the xy plane, with the domain A above it and B below, and a step moves it upwards, so that B grows. From the non-polar parent, A's cations are shifted against its anions towards +x, and B's towards −x, and at a 90° wall both towards +z as well. A row is a line of atoms along x.", "in_r²SCAN+rVV10": {"single_domain": {"lattice_Å": {"a": 5.192, "b": 5.06, "c": 5.107}, "tensile_stress_GPa": {"a": -5.4, "b": -1.8, "c": 0.0}, "change_of_polarisation_as_the_wall_passes_by_Berry_phases_µC_per_cm2": 112.0}, "expansion_across_the_wall_pm": -4, "offset_of_A's_cation_lattice_from_B's_along_x_and_y_pm": [-3, 0], "rows_across_the_wall": {"columns": "element, height above the wall (Å), shift along x (Å) from the middle of its four cations in the cubic parent", "rows": ["O -6.5 0.032", "O -6.5 0.465", "O -3.9 0.023", "O -3.9 0.320", "O -1.3 0.013", "O -1.3 0.036", "O 1.3 -0.035", "O 1.3 -0.013", "O 3.9 -0.320", "O 3.9 -0.023", "O 6.5 -0.465", "O 6.5 -0.032"]}, "bonds_and_charges": {"about": "An ion's neighbours are the counter-ions within 1.27 times the mean of its three shortest bonds.", "in_a_domain": {"Zr": {"ions_by_number_of_neighbours": {"7": 4}, "shortest_mean_longest_bond_Å": [2.034, 2.153, 2.245], "least_and_most_Bader_charge": [2.69, 2.69]}, "O": {"least_and_most_Bader_charge": [-1.35, -1.34]}}, "within_2.9_Å_of_the_wall": {"Zr": {"ions_by_number_of_neighbours": {"7": 2, "8": 4}, "shortest_mean_longest_bond_Å": [2.034, 2.201, 2.444], "least_and_most_Bader_charge": [2.69, 2.7]}, "O": {"least_and_most_Bader_charge": [-1.36, -1.34]}}}}, "in_r²SCAN": {"lattice_Å": {"a": 5.207, "b": 5.072, "c": 5.12}, "tensile_stress_GPa": {"a": -5.2, "b": -1.7, "c": 0.0}, "change_of_polarisation_as_the_wall_passes_by_Berry_phases_µC_per_cm2": 108.4}, "in_PBEsol": {"lattice_Å": {"a": 5.178, "b": 5.05, "c": 5.095}, "tensile_stress_GPa": {"a": -5.3, "b": -1.7, "c": 0.0}, "change_of_polarisation_as_the_wall_passes_by_Berry_phases_µC_per_cm2": 113.1}, "band_edges": {"about": "On the k-mesh, with the potentials lined up in the middles of the domains.", "r²SCAN+rVV10": {"gap_of_a_single_domain_eV": 4.416, "gap_of_the_cell_with_walls_eV": 4.4, "shifts_of_its_valence_and_conduction_edges_eV": [0.01, -0.01]}, "HSE06": {"gap_of_a_single_domain_eV": 5.547, "gap_of_the_cell_with_walls_eV": 5.542, "shifts_of_its_valence_and_conduction_edges_eV": [0.01, 0.01]}}, "structure_in_r²SCAN+rVV10": {"about": "The atoms within 5.5 Å of the plane where the domains were joined, in Å.", "cell": [[5.107, 0.0, 0.0], [0.0, 5.06, 0.0], [-0.003, 0.0, 51.84]], "atoms": ["Zr -0.008 0.064 -5.034", "Zr 2.563 2.465 -5.277", "O 1.612 3.978 -4.281", "O 4.133 4.027 -3.459", "O 1.301 1.375 -3.674", "O 3.849 1.395 -4.033", "Zr -0.020 2.502 -2.509", "Zr 2.566 0.018 -2.612", "O 1.325 3.783 -1.571", "O 3.849 3.748 -1.013", "O 1.285 1.245 -1.055", "O 3.842 1.242 -1.495", "Zr -0.005 -0.015 -0.006", "Zr 2.556 2.515 0.006", "O 1.266 3.776 1.055", "O 3.815 3.772 1.496", "O 1.228 1.255 1.570", "O 3.810 1.218 1.013", "Zr -0.014 2.549 2.612", "Zr 2.571 -0.027 2.510", "O 1.251 3.905 3.673", "O 3.809 3.927 4.033", "O 0.941 1.447 4.280", "O 3.525 1.498 3.459", "Zr -0.012 -0.064 5.277", "Zr 2.560 2.595 5.034"]}, "notes_on_the_results": {"doubts": ["In r²SCAN+rVV10: The wall didn't rest at its next place, so it has no barrier here.", "In r²SCAN: The barrier is under 4 mJ/m², too low for this calculation to resolve.", "In PBEsol: The wall didn't rest at its next place, so it has no barrier here."]}, "run_times": ["r²SCAN+rVV10 relaxation of the unit cell in our DFT code, with starts or steps proposed by the learned potential PET-MAD, and its Berry phases, 2 runs (12 atoms): 42 to 160 s each on 8 vCPUs (AMD EPYC, Intel Xeon).", "r²SCAN+rVV10 relaxations and elastic bands of a clean wall in our DFT code, with starts or steps proposed by the learned potential PET-MAD and a rough term for long-range fields (120 atoms): 837 s on 16 vCPUs (AMD EPYC).", "r²SCAN+rVV10 single points in our DFT code, with a search for lower electronic states (120 atoms): 480 s on 16 vCPUs (AMD EPYC).", "LDA relaxation of the unit cell in our DFT code, with starts or steps proposed by the learned potential PET-MAD, and its Berry phases, 2 runs (12 atoms): 42 to 61 s each on 8 vCPUs (AMD EPYC).", "LDA single points in our DFT code, with a search for lower electronic states (120 atoms): 91 s on 16 vCPUs (Intel Xeon).", "HSE06 relaxation of the unit cell in our DFT code, with starts or steps proposed by the learned potential PET-MAD, 2 runs (12 atoms): 51 to 164 s each on 8 vCPUs (AMD EPYC, Intel Xeon).", "HSE06 single points in our DFT code, with a search for lower electronic states (120 atoms): 1,817 s on 32 vCPUs (AMD EPYC).", "r²SCAN relaxation of the unit cell in our DFT code, with starts or steps proposed by the learned potential PET-MAD, and its Berry phases, 2 runs (12 atoms): 49 to 320 s each on 8 vCPUs (AMD EPYC, Intel Xeon).", "r²SCAN relaxations and elastic bands of a clean wall in our DFT code, with starts or steps proposed by the learned potential PET-MAD and a rough term for long-range fields (120 atoms): 2,459 s on 16 vCPUs (Intel Xeon 6975P-C).", "r²SCAN single points in our DFT code, with a search for lower electronic states (120 atoms): 845 s on 16 vCPUs (AMD EPYC).", "PBEsol relaxation of the unit cell in our DFT code, with starts or steps proposed by the learned potential PET-MAD, and its Berry phases, 2 runs (12 atoms): 39 to 51 s each on 8 vCPUs (AMD EPYC).", "PBEsol relaxations and elastic bands of a clean wall in our DFT code, with starts or steps proposed by the learned potential PET-MAD and a rough term for long-range fields (120 atoms): 743 s on 16 vCPUs (Intel Xeon).", "PBEsol single points in our DFT code, with a search for lower electronic states (120 atoms): 116 s on 16 vCPUs (Intel Xeon)."]}